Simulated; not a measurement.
{"material": "amorphous SiO₂/largely crystalline HfO₂ with an oxide layer of 50% La and 50% Nb", "family": "dipole layers between amorphous silica and largely crystalline hafnia", "design": {"dopant": "La", "codopant": "Nb", "share": 50}, "added_cations_1e14_per_cm2": {"La": 3.63, "Nb": 3.63}, "method": "Learned potentials made this structure. NEP89 quenched the two films, and PET-MAD relaxed them, and then, with every mass set to 25 u, melted the middle of the stack at 5000 K, held it at 3200 K for 4.5 ps, cooled it to 1400 K in 9 ps and then to 100 K, and relaxed it. r²SCAN at 500 eV (PAW, Γ point, dipole correction) then relaxed it for up to 12 steps, towards 0.12 eV/Å. Atoms tagged 0 stayed where the potentials put them, and those tagged 2 moved as one body. The undoped stacks' and crystalline oxides' values were calculated beforehand in the DFT code, with the same PAW files. A threshold shift is the vacuum step of a blank, which is the same stack with a layer of HfO₂, less this stack's.", "check_against_measurements": "This method missed its check: for six elements, differences between mean shifts were 0.32 V off, where 0.25 was allowed and predicting no change gives 0.44. That supports a large change's direction, and not its size. The other quantities are unchecked. No measured shift was compared for Nb.", "limits": "There is no silicon channel, gate metal or fixed charge, and the layer was put at the interface by hand. The potentials have no explicit long-range electrostatics. PET-MAD's energies favour large dipoles more than r²SCAN's do, so it probably exaggerates differences between layers. The slab's free faces can set its gap. The melt's height is fixed by an assumed volume for each oxide, which the added thickness mostly repeats.", "note": "This is one small glass. Its step scatters from glass to glass by 0.6 to 1.2 V, depending on the layer, so only the mean of many is a prediction. A state's shares are as the DFT code divides it among the atoms, and another division would give other shares.", "zero_of_the_shifts": "The blank only adds HfO₂ to HfO₂, which should shift nothing, yet its vacuum step lies 0.26 ± 0.05 V from that of the stack with no layer, for an unknown cause. So the zero of these shifts is unsure by about that much, and those from the blank were mostly more negative than the measured ones.", "threshold_shift_of_all_cells_V": {"mean": -0.347, "standard_error": 0.067, "cells": 127, "mean_from_the_stack_with_no_layer": -0.077}, "r2SCAN": {"vacuum_step_hafnia_less_silica_eV": -0.38, "slab_gap_eV": 3.49, "highest_filled_state_shares": {"O": 0.95, "Si": 0.0, "Hf": 0.04, "La": 0.0, "Nb": 0.0}, "lowest_empty_state_shares": {"O": 0.31, "Si": 0.01, "Hf": 0.02, "La": 0.06, "Nb": 0.6}, "threshold_shift_V": -1.397, "largest_force_left_eV_per_angstrom": 0.113, "dopants": {"La": {"effective_coordination_number": 6.08, "oxygen_bond_angstrom": 2.487, "share_of_its_oxygens_on_Si": 0.67, "share_of_its_oxygens_on_Hf": 0.29}, "Nb": {"effective_coordination_number": 4.65, "oxygen_bond_angstrom": 1.91, "share_of_its_oxygens_on_Si": 0.35, "share_of_its_oxygens_on_Hf": 0.41}}, "Si_O_Si_bridges": 40, "oxygens_on_one_Si": 16, "O_O_bonds": 0}, "structure_from_the_learned_potentials": {"cell_angstrom": [10.5, 10.5, 30.0], "elements": "O O Si O Si Si Si O O O O Si O O O O O O O Si O Si O Si O Si Si O O Si O Si O O O O O Si O O Si O Si Si O O Si O O O O Si Si O O O Si O Si O O O O O O O O Si O Si Si O O O O O Hf O O Hf Hf Hf O O Hf O O O O O Hf O O Hf Hf Hf Hf O O O O O Hf O Hf O O O Hf O O O O O O O Hf Hf Hf Hf Hf O Hf Hf O O O O O O Hf O O Hf O O O Hf O O Hf O O O O O La Nb O O La La Nb O O O Nb La Nb O O O O O O O O O", "tags": "101011100100100101101010100100100100001110111010000001001110011101100010112121111111211222211212121111211221211222221111112121111111211112211111111111111111111111111111", "positions_angstrom": [[3.696, 1.085, 9.847], [4.858, 1.587, 7.623], [4.799, 6.61, 9.527], [4.294, 5.002, 6.701], [7.988, 4.377, 12.705], [1.624, 2.675, 12.016], [4.025, 0.932, 11.404], [9.667, 4.363, 6.105], [8.791, 8.791, 8.249], [5.555, 1.155, 11.848], [9.619, 6.216, 7.769], [8.195, 3.984, 6.726], [3.721, 5.632, 10.254], [8.882, 0.385, 5.154], [7.023, 5.058, 6.37], [6.543, 7.262, 13.317], [2.601, 3.229, 5.89], [3.572, 9.993, 11.933], [1.49, 3.016, 13.609], [2.325, 1.642, 5.99], [0.981, 1.726, 16.43], [7.65, 1.052, 6.0], [8.28, 2.242, 16.536], [9.894, 7.629, 8.505], [7.06, 3.246, 11.966], [5.708, 5.776, 6.958], [1.197, 8.036, 6.229], [10.45, 9.428, 11.024], [0.794, 8.129, 7.827], [0.125, 5.529, 6.675], [5.675, 7.29, 10.715], [8.999, 10.402, 8.254], [2.305, 1.253, 7.593], [3.357, 4.75, 12.78], [0.942, 1.291, 5.248], [7.701, 0.554, 7.552], [5.988, 5.991, 8.546], [3.509, 1.893, 8.5], [7.971, 8.32, 11.437], [9.984, 7.378, 12.718], [2.673, 5.282, 11.454], [0.524, 9.231, 5.377], [6.885, 7.103, 11.781], [6.192, 2.235, 12.904], [9.497, 3.965, 12.263], [8.339, 3.732, 8.323], [8.478, 0.631, 16.698], [3.242, 3.494, 8.51], [4.696, 9.592, 7.066], [5.389, 7.23, 6.296], [7.774, 2.646, 5.947], [4.857, 0.524, 6.365], [4.173, 8.086, 6.974], [1.183, 6.183, 14.371], [3.883, 7.493, 8.468], [3.593, 0.827, 5.381], [1.073, 7.149, 13.135], [8.154, 8.178, 18.219], [9.588, 8.113, 11.359], [1.544, 5.079, 7.335], [6.196, 0.616, 5.466], [6.698, 7.192, 15.895], [1.626, 4.012, 11.012], [9.87, 7.112, 10.054], [0.556, 6.672, 5.608], [9.182, 0.634, 9.709], [1.675, 6.522, 11.727], [10.387, 0.167, 5.734], [2.803, 8.039, 6.113], [2.924, 4.26, 7.105], [9.885, 0.477, 11.197], [10.269, 0.291, 7.344], [2.728, 2.837, 22.233], [8.404, 1.057, 22.045], [6.049, 4.562, 23.022], [3.342, 1.025, 20.266], [1.774, 6.308, 23.999], [3.843, 7.341, 13.353], [7.842, 4.364, 14.294], [8.592, 4.632, 19.847], [1.5, 6.732, 19.503], [0.825, 3.188, 17.834], [2.92, 8.294, 20.103], [8.424, 7.989, 22.028], [9.459, 1.059, 23.777], [5.917, 1.302, 18.893], [2.763, 0.001, 14.935], [6.048, 1.061, 23.029], [8.245, 2.809, 24.124], [3.104, 8.06, 23.96], [6.937, 6.314, 22.404], [8.997, 0.542, 12.498], [3.944, 2.368, 15.715], [1.774, 9.805, 24.002], [3.948, 8.083, 22.07], [6.938, 2.81, 22.404], [8.894, 1.281, 20.007], [8.243, 6.303, 24.119], [7.613, 9.791, 20.315], [0.33, 8.529, 20.073], [8.877, 0.351, 18.236], [2.563, 6.294, 22.077], [9.461, 4.56, 23.764], [9.804, 3.063, 19.169], [3.478, 8.399, 17.888], [3.1, 1.057, 23.95], [0.023, 2.801, 23.061], [3.81, 4.48, 20.142], [6.938, 9.811, 22.407], [8.485, 4.674, 21.987], [5.008, 6.371, 21.401], [8.243, 9.805, 24.13], [0.022, 6.307, 23.063], [0.022, 9.805, 23.072], [6.047, 8.061, 23.031], [0.734, 4.554, 24.837], [3.987, 4.527, 22.159], [4.051, 1.05, 22.176], [6.299, 9.916, 18.372], [5.135, 5.877, 19.301], [1.011, 5.924, 16.344], [5.205, 9.276, 14.323], [9.46, 8.06, 23.773], [8.935, 8.008, 20.079], [3.102, 4.561, 23.949], [2.099, 10.051, 18.146], [9.308, 0.173, 15.393], [2.528, 9.83, 22.132], [3.45, 6.417, 18.548], [5.504, 4.154, 18.275], [2.82, 0.919, 16.736], [5.024, 9.777, 21.575], [0.734, 1.06, 24.846], [4.445, 2.638, 19.341], [7.033, 1.512, 14.075], [5.415, 8.029, 18.69], [7.262, 6.24, 20.278], [1.773, 2.806, 23.997], [0.733, 8.054, 24.844], [7.085, 10.262, 16.54], [1.774, 10.16, 20.132], [9.949, 6.171, 19.919], [9.686, 6.904, 16.066], [5.097, 2.736, 21.416], [3.113, 2.062, 12.08], [10.424, 4.194, 16.317], [9.554, 4.444, 10.05], [8.132, 6.792, 16.966], [5.141, 3.121, 13.708], [7.709, 5.673, 11.634], [9.833, 2.496, 14.672], [7.552, 9.749, 14.035], [3.342, 3.736, 14.476], [2.783, 2.482, 18.178], [1.615, 8.616, 13.451], [1.254, 5.053, 18.36], [5.01, 7.004, 14.745], [6.312, 3.331, 16.001], [3.418, 9.303, 13.701], [3.775, 7.69, 16.003], [4.836, 5.176, 15.07], [1.418, 7.509, 17.675], [7.993, 5.181, 17.887], [7.61, 2.91, 20.451], [0.567, 1.647, 11.297], [4.487, 10.134, 17.41], [2.493, 4.547, 15.852], [0.227, 0.828, 20.418]]}, "structure_after_r2SCAN": {"cell_angstrom": [10.5, 10.5, 30.0], "elements": "O O Si O Si Si Si O O O O Si O O O O O O O Si O Si O Si O Si Si O O Si O Si O O O O O Si O O Si O Si Si O O Si O O O O Si Si O O O Si O Si O O O O O O O O Si O Si Si O O O O O Hf O O Hf Hf Hf O O Hf O O O O O Hf O O Hf Hf Hf Hf O O O O O Hf O Hf O O O Hf O O O O O O O Hf Hf Hf Hf Hf O Hf Hf O O O O O O Hf O O Hf O O O Hf O O Hf O O O O O La Nb O O La La Nb O O O Nb La Nb O O O O O O O O O", "tags": "101011100100100101101010100100100100001110111010000001001110011101100010112121111111211222211212121111211221211222221111112121111111211112211111111111111111111111111111", "positions_angstrom": [[3.721, 1.086, 9.839], [4.858, 1.587, 7.623], [4.763, 6.592, 9.517], [4.294, 5.002, 6.701], [7.788, 4.444, 12.693], [1.507, 2.728, 12.014], [3.897, 0.948, 11.424], [9.667, 4.363, 6.105], [8.791, 8.791, 8.249], [5.406, 1.145, 11.961], [9.619, 6.216, 7.769], [8.195, 3.984, 6.726], [3.661, 5.634, 10.247], [8.882, 0.385, 5.154], [7.023, 5.058, 6.37], [6.347, 7.394, 13.258], [2.601, 3.229, 5.89], [3.344, 10.032, 11.913], [1.334, 3.045, 13.599], [2.325, 1.642, 5.99], [0.614, 1.75, 16.375], [7.65, 1.052, 6.0], [8.078, 2.265, 16.522], [9.894, 7.629, 8.505], [6.806, 3.349, 11.965], [5.708, 5.776, 6.958], [1.197, 8.036, 6.229], [10.362, 9.456, 11.105], [0.794, 8.129, 7.827], [0.125, 5.529, 6.675], [5.59, 7.353, 10.67], [8.999, 10.402, 8.254], [2.305, 1.253, 7.593], [3.225, 4.771, 12.77], [0.942, 1.291, 5.248], [7.701, 0.554, 7.552], [5.988, 5.991, 8.546], [3.509, 1.893, 8.5], [7.878, 8.372, 11.403], [9.843, 7.306, 12.668], [2.581, 5.314, 11.436], [0.524, 9.231, 5.377], [6.773, 7.18, 11.756], [6.013, 2.319, 12.945], [9.286, 3.956, 12.263], [8.339, 3.732, 8.323], [8.145, 0.644, 16.652], [3.242, 3.494, 8.51], [4.696, 9.592, 7.066], [5.389, 7.23, 6.296], [7.774, 2.646, 5.947], [4.857, 0.524, 6.365], [4.173, 8.086, 6.974], [1.031, 6.123, 14.316], [3.883, 7.493, 8.468], [3.593, 0.827, 5.381], [0.928, 7.112, 13.102], [7.811, 8.201, 18.098], [9.488, 8.135, 11.357], [1.544, 5.079, 7.335], [6.196, 0.616, 5.466], [6.451, 7.388, 15.77], [1.499, 4.061, 10.996], [9.822, 7.148, 10.051], [0.556, 6.672, 5.608], [9.148, 0.625, 9.705], [1.573, 6.555, 11.681], [10.387, 0.167, 5.734], [2.803, 8.039, 6.113], [2.924, 4.26, 7.105], [9.79, 0.507, 11.22], [10.269, 0.291, 7.344], [2.26, 2.91, 22.111], [7.952, 1.126, 21.916], [5.591, 4.631, 22.899], [2.908, 1.091, 20.155], [1.316, 6.378, 23.876], [3.663, 7.398, 13.244], [7.627, 4.467, 14.277], [8.14, 4.706, 19.72], [1.099, 6.765, 19.451], [0.424, 3.226, 17.778], [2.524, 8.352, 19.984], [7.969, 8.039, 21.907], [9.001, 1.129, 23.653], [5.518, 1.373, 18.787], [2.44, 0.164, 14.797], [5.589, 1.131, 22.906], [7.787, 2.879, 24.0], [2.646, 8.129, 23.837], [6.479, 6.383, 22.28], [8.867, 0.617, 12.493], [3.678, 2.431, 15.723], [1.316, 9.875, 23.879], [3.505, 8.16, 21.954], [6.48, 2.88, 22.281], [8.47, 1.379, 19.908], [7.785, 6.373, 23.996], [7.152, 9.828, 20.22], [-0.065, 8.577, 20.026], [8.435, 0.326, 18.206], [2.082, 6.359, 21.929], [9.003, 4.629, 23.641], [9.366, 3.138, 19.09], [3.08, 8.451, 17.787], [2.642, 1.127, 23.827], [-0.435, 2.871, 22.937], [3.374, 4.552, 20.021], [6.48, 9.881, 22.284], [8.039, 4.754, 21.862], [4.55, 6.441, 21.299], [7.785, 9.875, 24.006], [-0.436, 6.376, 22.94], [-0.437, 9.875, 22.949], [5.589, 8.131, 22.908], [0.276, 4.624, 24.713], [3.53, 4.59, 22.04], [3.594, 1.116, 22.063], [5.901, 9.987, 18.269], [4.717, 5.95, 19.207], [0.745, 5.948, 16.3], [4.925, 9.349, 14.302], [9.002, 8.129, 23.649], [8.539, 8.086, 19.974], [2.644, 4.631, 23.825], [1.704, 10.102, 18.034], [8.998, 0.113, 15.393], [2.079, 9.896, 22.015], [3.063, 6.466, 18.381], [5.152, 4.215, 18.224], [2.471, 0.988, 16.665], [4.571, 9.848, 21.459], [0.276, 1.129, 24.722], [4.044, 2.715, 19.245], [6.946, 1.642, 14.074], [5.018, 8.1, 18.589], [6.799, 6.288, 20.15], [1.315, 2.876, 23.874], [0.275, 8.123, 24.721], [6.698, 10.392, 16.437], [1.354, 10.214, 20.008], [9.504, 6.24, 19.786], [9.425, 6.931, 15.955], [4.638, 2.808, 21.31], [2.995, 2.133, 12.0], [10.166, 4.23, 16.218], [9.473, 4.481, 10.092], [7.851, 6.847, 16.822], [4.942, 3.146, 13.779], [7.571, 5.743, 11.63], [9.579, 2.432, 14.582], [7.257, 9.81, 13.99], [3.137, 3.833, 14.529], [2.392, 2.54, 18.086], [1.392, 8.598, 13.468], [0.869, 5.08, 18.339], [4.752, 7.104, 14.682], [6.118, 3.401, 16.034], [3.141, 9.378, 13.692], [3.423, 7.801, 15.859], [4.621, 5.274, 15.075], [1.026, 7.558, 17.625], [7.614, 5.213, 17.704], [7.148, 2.994, 20.336], [0.458, 1.688, 11.306], [4.092, 10.197, 17.309], [2.293, 4.611, 15.926], [-0.192, 0.896, 20.281]]}, "run_times": ["melt and quench of 2 cells with the learned potential PET-MAD, 64 runs (168 atoms): 2,417 to 5,120 s each on 4 vCPUs (AMD EPYC, Intel Xeon).", "r²SCAN relaxation, 127 runs (168 atoms): 125 to 1,059 s each on 16 vCPUs (AMD EPYC, Intel Xeon).", "HSE06 single point, 4 runs (168 atoms): 414 to 1,059 s each on 16 vCPUs (AMD EPYC, Intel Xeon)."]}